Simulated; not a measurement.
{"formula": "Rb2NiPdCl6", "space_group": "Fm-3m", "property": "relaxed structure and formation energy", "method": {"name": "r²SCAN+U (U = 2.4 eV on Ni)", "program": "dft", "known_error": "On oxides and halides with a U in our tests, it missed measured formation enthalpies by 0.03 eV per atom and volumes by 1% on average. Its competing phases and elements may have used any of our builds. Put on one zero, their energies agreed within 0.13 meV per atom in nine of ten, but about one magnetic run in fifty ended in another state."}, "notes": ["A learned potential took the relaxation's first steps, and DFT finished it. No distortion of lower symmetry was looked for, except any that an order of spins or orbitals brings, so the crystal may be unstable against one.", "The hull is built from a list of measured and predicted phases of these elements, in the same method. Most of those were relaxed by a learned potential and then loosely by DFT, which in a few left the potential's cell as it was.", "The energies of the metals with a U, and of O₂, F₂ and Cl₂, each have a shift that is fitted to measured formation enthalpies.", "The formation energy is relative to bcc Rb, Ni's fitted energy, fcc Pd (ferromagnetic in r²SCAN, unlike the real metal; the moments lower that metal by about 10 meV per Pd atom) and Cl₂'s fitted energy.", "Our list of phases has no other structure of this formula, so none was compared.", "r²SCAN+U can choose the wrong magnetic order, or give one to a crystal that really has none."], "caution": "Some of these results are doubtful; see the notes after them.", "values": {"formation_energy_eV_per_atom": -1.394, "energy_above_hull_meV_per_atom": 51, "band_gap_eV": 0.58, "gap_is_direct": false, "least_direct_gap_eV": 1.0, "density_g_per_cm3": 3.8, "volume_Å3_per_atom": 24.0, "magnetic_order": "ferrimagnetic", "kind_of_order_is_decided_in_this_method": true, "net_moment_μB_per_formula_unit": 0.0, "dimensions_of_bonding": 3, "is_polar": false, "nearest_neighbours_Å": {"Ni–Cl": 2.41, "Pd–Cl": 2.52, "Rb–Cl": 3.49}, "neighbours": {"Rb": "12 Cl at 3.49 Å [RbCl₁₂ cuboctahedron]", "Ni": "6 Cl at 2.41 Å [NiCl₆ octahedron]", "Pd": "6 Cl at 2.52 Å [PdCl₆ octahedron]", "Cl": "1 Ni at 2.41 Å, 1 Pd at 2.52 Å (Ni–Cl–Pd 180°) and 4 Rb at 3.49 Å"}, "lowest_mixture_of_other_formulas": [{"formula": "Rb2PdCl4", "space_group": "P4/mmm", "share_of_atoms": 0.7, "formation_energy_eV_per_atom": -1.617, "structure_is_from": "the Materials Project"}, {"formula": "NiCl2", "space_group": "R-3m", "share_of_atoms": 0.3, "formation_energy_eV_per_atom": -1.044, "structure_is_from": "the Materials Project"}], "energy_above_that_mixture_meV_per_atom": 51}, "structure": {"cell": {"a": 9.864}, "sites": [["Rb", "8c", 0.25, 0.25, 0.25], ["Ni", "4a", 0, 0, 0], ["Pd", "4b", 0.5, 0.5, 0.5], ["Cl", "24e", 0.2447, 0, 0]], "relaxed_in": "r²SCAN+U (U = 2.4 eV on Ni)", "before_relaxation": {"source": "a calculated one from the Open Quantum Materials Database", "space_group": "Fm-3m", "cell": {"a": 9.765}, "sites": [["Rb", "8c", 0.25, 0.25, 0.25], ["Ni", "4a", 0, 0, 0], ["Pd", "4b", 0.5, 0.5, 0.5], ["Cl", "24e", 0.2432, 0, 0]]}}, "notes_on_the_results": {"notes": ["Through its 6 Cl, Ni shares corners with 6 Pd. Through its 6 Cl, Pd shares corners with 6 Ni. That count leaves out Rb.", "Occupations of the d shells' natural orbitals, out of 1 for each spin, with U = 2.4 eV on Ni: Ni, majority 1.00 × 3, 0.98 × 2 and minority 1.00 × 3, 0.21 × 2.", "The band gap runs from the top of the valence bands at L in the spin of the negative moments to the bottom of the conduction bands at X in the other. The least direct gap within one spin lies at X.", "The crystal has moments on Pd, which has no U, and in our tests on such compounds the gap in r²SCAN+U was typically a third of HSE06's."]}, "run_times": {"relaxation_and_ground_state": ["The learned potential PET-OMat, first guess at the structure, which DFT may not use (10 atoms): 8 s on 4 vCPUs (Intel Xeon).", "r²SCAN+U single point (10 atoms, 4×4×4 k-mesh, spin-polarised): 13 s on 4 vCPUs (AMD EPYC).", "r²SCAN+U relaxation (10 atoms, 5×5×5 k-mesh, spin-polarised, 5 steps): 7 s on 16 vCPUs (Intel Xeon).", "r²SCAN+U single point, 7 runs: from 5 s (10 atoms, 4×4×4 k-mesh, light settings) to 33 s (20 atoms, 32 k-points, spin-polarised, light settings) on 4 vCPUs (Intel Xeon), summing to 1.8 min.", "r²SCAN+U single point (40 atoms, 16 k-points, spin-polarised, light settings): 19 s on 16 vCPUs (Intel Xeon).", "r²SCAN+U single point with band energies, 2 runs (10 atoms, 6×6×6 k-mesh, spin-polarised): 11 s (bands at 6 k-points) and 14 s (bands at 29 k-points) on 4 vCPUs (Intel Xeon).", "Together these used 17 vCPU-minutes."]}}